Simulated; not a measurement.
{"formula": "Cs12NbIn6As9", "space_group": "P-1", "property": "orbital make-up of the electronic states", "method": {"name": "r²SCAN+rVV10, with Löwdin's projections of the states", "program": "our DFT code", "known_error": "In our tests on 61 crystals, our DFT code and VASP agreed within 0.05 eV on a centre and 1 point on a share nine times in ten, but another choice of orbitals often changes a share by 10 to 60% of itself, and typically moves a centre by 0.1 eV, or by 0.3 for an early metal's d and 0.7 for a metal's p."}, "notes": ["Our DFT code projects the states on free atoms' orbitals, made orthogonal by Löwdin's method, and our own script averages over energy, so counts and shares are approximate.", "A shell's centre is the mean energy of the middle 80% of its filled states, over all its element's atoms, and its marks are the means around their 10% and 90% points. Its count includes its share of the bonds, so a formally empty shell has one too.", "Energies are from the valence-band top, and states are counted down to −17 eV. A shell may have gaps between its marks, so its centre is a mean and needn't be a level. Weight in a distant band can pull a mark far out, and the centre too.", "The shares of the highest filled and the lowest empty state are means over any states that are degenerate with them. Those within 0.3 eV can differ, since a flatter band nearby can outweigh that state.", "The rest of the states lies in shells that aren't named, such as most elements' outer s, or in no orbital, as between the atoms. At the lowest empty state it is so large that the named shells are a poor description. Most metals' empty p shells aren't projected on, so their neighbours' counts and shares take in part of that weight.", "The empty d shell of Cs isn't projected on, so the other atoms' shares take in part of that weight.", "These states are calculated without spin–orbit coupling, which would split Cs 5p and In 5p."], "caution": "The crystal's structure or ground state is in some doubt; see the notes after the results.", "values": {"filled_shells": {"Cs 5p": {"electrons_per_atom": 5.9, "centre_eV": -9.91, "lower_mark_eV": -10.6, "upper_mark_eV": -9.2}, "Nb 4d": {"electrons_per_atom": 4.2, "centre_eV": -2.55, "lower_mark_eV": null, "upper_mark_eV": -1.1}, "In 5s": {"electrons_per_atom": 1.3, "centre_eV": -4.8, "lower_mark_eV": -8.9, "upper_mark_eV": -1.4}, "In 5p": {"electrons_per_atom": 1.9, "centre_eV": null, "lower_mark_eV": null, "upper_mark_eV": -0.8}, "As 4s": {"electrons_per_atom": 1.7, "centre_eV": -10.1, "lower_mark_eV": -11.3, "upper_mark_eV": -6.9}, "As 4p": {"electrons_per_atom": 4.1, "centre_eV": -1.89, "lower_mark_eV": -4.4, "upper_mark_eV": -0.6}}, "shares_within_0.3_eV_of_the_valence_band_top_percent": {"As 4p": 59, "In 5p": 19, "In 5s": 9, "Nb 4d": 1, "the rest": 12}, "shares_within_0.3_eV_of_the_conduction_band_bottom_percent": {"Nb 4d": 32, "As 4p": 21, "In 5p": 8, "In 5s": 6, "As 4s": 2, "the rest": 32}, "shares_of_the_highest_filled_state_percent": {"As 4p": 61, "In 5p": 19, "In 5s": 9, "Nb 4d": 1, "the rest": 10}, "shares_of_the_lowest_empty_state_percent": {"As 4p": 18, "Nb 4d": 12, "In 5p": 10, "In 5s": 8, "As 4s": 7, "the rest": 46}}, "structure": {"cell": {"a": 9.468, "b": 9.527, "c": 25.178, "alpha": 86.7, "beta": 87.05, "gamma": 63.95}, "sites": [["Cs", "1a", 0, 0, 0], ["Cs", "1b", 0, 0, 0.5], ["Cs", "2i", 0.0556, 0.4486, 0.3059], ["Cs", "2i", 0.1493, 0.1154, 0.7427], ["Cs", "2i", 0.1774, 0.735, 0.132], ["Cs", "2i", 0.2061, 0.5396, 0.534], ["Cs", "2i", 0.2471, 0.1898, 0.936], ["Cs", "2i", 0.2926, 0.6358, 0.7487], ["Cs", "2i", 0.3318, 0.0553, 0.568], ["Cs", "2i", 0.3799, 0.2957, 0.1798], ["Cs", "2i", 0.4604, 0.7399, 0.984], ["Cs", "2i", 0.4707, 0.1844, 0.8142], ["Cs", "2i", 0.4757, 0.3772, 0.3841], ["Nb", "2i", 0.2414, 0.0562, 0.3875], ["In", "2i", 0.0543, 0.1571, 0.1595], ["In", "2i", 0.0799, 0.3806, 0.0592], ["In", "2i", 0.1261, 0.766, 0.3767], ["In", "2i", 0.1739, 0.0039, 0.266], ["In", "2i", 0.3011, 0.5587, 0.8953], ["In", "2i", 0.4712, 0.2678, 0.6659], ["As", "2i", 0.0244, 0.9032, 0.6443], ["As", "2i", 0.0511, 0.5213, 0.8414], ["As", "2i", 0.1606, 0.5861, 0.0029], ["As", "2i", 0.198, 0.8796, 0.865], ["As", "2i", 0.2095, 0.2558, 0.4461], ["As", "2i", 0.2853, 0.0803, 0.0827], ["As", "2i", 0.2981, 0.6807, 0.2775], ["As", "2i", 0.3683, 0.7886, 0.4334], ["As", "2i", 0.4149, 0.0571, 0.3084]], "relaxed_in": "r²SCAN+rVV10", "starting_structure": "a measured one from the Crystallography Open Database"}, "ground_state": {"method": "r²SCAN+rVV10", "program": "our DFT code", "energy_above_hull_meV_per_atom": 0, "magnetic_order": "none"}, "notes_on_the_results": {"notes": ["Part of In 5p lies far down, among the s bands, which pull its lower mark down to −10.6 eV, and can pull its centre too, which comes out at −3.47 eV, so neither is given as a value.", "Part of Nb 4d lies far down, among the s bands, which pull its lower mark down to −7.4 eV, so that isn't given as a value.", "The highest energy at which Cs 5p holds most of the states is −8.80 eV, and the next band begins 3.00 eV above that.", "The remaining notes are on the crystal's structure and ground state.", "At its size, the gap in r²SCAN+rVV10 is typically 20 to 40% too narrow, by our tests, and can be under half the real one."]}, "run_times": {"this_property": ["Our DFT code, r²SCAN+rVV10 single point with density of states (56 atoms, 3×3×3 k-mesh, 147-point k-mesh for the density of states): 20 min on 16 vCPUs (Intel Xeon)."]}}